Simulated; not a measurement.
{"formula": "SrCl2", "space_group": "Fm-3m", "property": "the electronic and static permittivities, Born charges and optical vibrations at Γ", "method": {"name": "the dielectric response, starting from the crystal as relaxed in HSE06+D3", "program": "our DFT code", "run_in": "HSE06+D3", "as_run": ["Our DFT code calculated the response to a field and the vibrations at Γ by perturbation theory in HSE06+D3, for the relaxed crystal."], "by_quantity": ["birefringence: HSE06+D3, of the electrons alone, at long wavelengths; in size", "refractive index: HSE06+D3, of the electrons alone, at long wavelengths"], "in_general": "Perturbation theory gives the electronic permittivity and, except in most magnets, the Born charges. Where it can't take the ground state's functional, another stands in. Harmonic vibrations give the ions' part. Against measurements, r²SCAN's electronic permittivity was typically 5% off (HSE06's 2%), at worst 31% high or 66% low, and the top frequency 3%. Across 120 crystals, r²SCAN's static permittivity was typically 4% off below 20, and 21% above. Our DFT code gives the electrons' response and force constants. A repeat uses VASP. Our own scripts take slopes where runs give only forces or Berry phases, impose symmetry and sum rules, find the modes, and apply Gonze and Lee's formulas."}, "notes": ["Our DFT code calculated the response to a field and the vibrations at Γ by perturbation theory in HSE06+D3, for the relaxed crystal."], "structure": {"cell": {"a": 6.902}, "sites": [["Sr", "4a", 0, 0, 0], ["Cl", "8c", 0.25, 0.25, 0.25]], "relaxed_in": "HSE06+D3", "starting_structure": "a measured one from the Crystallography Open Database"}, "values": {"electronic_permittivity": 2.78, "static_permittivity": 7.0, "refractive_index": 1.669, "birefringence": 0, "lowest_optical_vibration_at_Γ_in_cm⁻¹": 148, "highest_vibration_at_Γ_without_the_longitudinal_shift_in_cm⁻¹": 191, "highest_vibration_at_Γ_with_the_longitudinal_shift_in_cm⁻¹": 235}, "notes_on_the_results": {"notes": ["Electronic permittivity ε∞, with the ions held: 2.78. Well below the gap and above the vibrations, the mean gives a refractive index of 1.669.", "Born charges in e, as means over directions: Sr +2.47, Cl −1.23.", "Static permittivity, with the ions free and the cell held: 7.02. The ions' part comes from the vibration at 148 cm⁻¹, whose kinetic energy is 55% Cl and 45% Sr.", "Optical vibrations at Γ, without the longitudinal shift, in cm⁻¹: 148* (×3), 191 (×3). Those marked * are infrared-active. The lowest one's kinetic energy is 55% Cl and 45% Sr, and the highest one's 100% Cl. With the field that a long polar wave brings, the highest frequency in any direction is 235 cm⁻¹, and that vibration's kinetic energy is 55% Cl and 45% Sr."]}, "run_times": {"this_calculation": ["Our DFT code, HSE06+D3 DFPT Γ-point phonons with their ground state (3 atoms, 5×5×5 k-mesh): 80 s on 16 vCPUs (Intel Xeon).", "Our DFT code, HSE06 single point (3 atoms, 3×3×3 k-mesh): 5 s on 16 vCPUs (Intel Xeon).", "Our DFT code, HSE06 DFPT permittivity and Born charges with their ground state (3 atoms, 3×3×3 k-mesh, 4×4×4 k-mesh for the field's response in a reduced basis, 3×3×3 k-mesh for the exact exchange in that response): 69 s on 16 vCPUs (Intel Xeon).", "Together these used 41 vCPU-minutes."]}}